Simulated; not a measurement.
{"step": "O2* → 2 O*", "covered_by": "tmm*, 2 in the cell, or 2.0 a nm²", "abbreviations": {"tmm": "trimethylenemethane, C4H6"}, "face": "Ru(0001)", "about": "Part of a network of reactions for the thermal atomic layer deposition of Ru on itself. The slab was cut from the crystal at rev-vdW-DF2's lattice (a = 2.711, c = 4.276 Å), and is 6.4 Å thick, with its lowest 50% of atoms held. In rev-vdW-DF2's tests of this slab with Cl, CO and an adatom, a finer k-mesh than the energies' moved an energy of adsorption by up to 0.01 eV (0.5%), a wider cell (where the site was the same) by 0.01 eV (0.6%), and more held layers by 0.07 eV (3.3%), where the percentages are of those energies' mean size.", "method": "Plane-wave PAW DFT in our DFT code. rev-vdW-DF2 made the structures and vibrations, from starts that learned potentials proposed, and r²SCAN+rVV10, optB88-vdW and RPBE are single points on those structures. optB88-vdW is close kin to rev-vdW-DF2, so their agreement shows little. RPBE has no dispersion, so it binds large fragments too weakly, to the slab and to each other. A star marks what is adsorbed. Energies are electronic, with no zero-point energy unless they say so. PET-MAD ran with D3 dispersion. The slab is Ru64, with its lowest 32 atoms held, in a cell of 1.02 nm² by 22.5 Å, with a dipole correction. Its k-mesh is 2×2 shifted for structures and 3×3 shifted for energies, which are extrapolated from a Gaussian smearing of 0.2 eV. Each energy had a search for lower electronic states. rev-vdW-DF2's also tested for a magnet, and the other methods have spin only where it found one. In a bond or a structure the slab's atoms are marked (s) and the layer's (l), and z is from the slab's highest atom under the layer alone. Atoms count as bonded within 1.22 times the sum of their covalent radii plus 0.1 Å, and hollows of different stacking aren't told apart. Wavenumbers are with the slab held still, so by the reduced mass the stretch of a bond to one of its atoms is too low, by up to about half where that atom is much the lighter. The layer is held still too, so the stretch of a heavy atom's bond to one of its light atoms can be several times too low. The layer's copies are spectators, and whatever the equation names is added to them. Every structure has that same count, which stay whole on the slab but are arranged anew, and its energy is taken against the layer alone, as its own search arranged it, which needn't be the lowest way. What is added can squeeze the spectators into the rest of a small cell, which can cost more than on a wide face at this coverage. Only a metal atom that is added, bare or in a complex, may bond to spectators, and not if one of its ligands is their like. Any other bond to one counts as another species, and so as another step. Whether such a layer would form, or last at a process's temperature, isn't tested here. Each reactant and product is at its lowest found, in a cell of its own with the whole layer. But O2* was sought by landing the free molecule, so a lower form may lie behind a barrier. A path may pass through such a form, and the values still count from the given one.", "the_layer_alone_in_rev-vdW-DF2": {"copies_by_their_bonds": {"C to 1 Ru (×3)": 2}}, "search": "The learned potential PET-MAD began 18 scans and 40 guesses with the bonds half made, tried tops in 112 further arrangements of the spectators, and refined the lowest. DFT tried 3 of its lowest paths, and a lower one may exist. Moves between sites, of the spectators too, are taken to be faster than the step.", "known_errors": ["Against 15 barriers of small molecules on Ru, Rh, Ir and NiAl, derived from measurements (three are those of functionals that match molecular beams, one of them RPBE), the mean absolute error was 0.41 eV (46% of the mean size) in rev-vdW-DF2, 0.50 (55%) in r²SCAN+rVV10, 0.35 (39%) in optB88-vdW and 0.16 (18%) in RPBE. On average rev-vdW-DF2 put the 7 from the gas 0.56 eV (77%) too low, the 5 splittings on the surface 0.29 eV (31%) too low and the 3 recombinations 0.28 eV (22%) too high. In rev-vdW-DF2, 29 differences between them of over 0.2 eV (0.87 on average) were 58% off, and 86% had the right sign. So rev-vdW-DF2 missed our pass mark (0.2 eV and 25%, with differences under 50% off and 85% right in sign). RPBE met it. Trends between faces are barely tested. No measured case had a halogen, a precursor or a large ligand, or was on Mo or a silicide.", "That check is of clean faces. Among spectators only two values were checked, water's binding among O on Ru and CO's barrier to burning among O on Rh (with 0.44 of a layer, against the measured 0.5), and the mean absolute error was 0.18 eV (20% of the mean size) in rev-vdW-DF2, 0.33 (37%) in r²SCAN+rVV10, 0.18 (21%) in optB88-vdW and 0.27 (30%) in RPBE. These are too few for a pass.", "A lower arrangement may exist. A fragment that is no step's reactant has seldom had such a start.", "Of 161 random states and tops on covered faces, a search twice as long from another seed found one lower by over 0.1 eV for 29 (18%), by 1.12 eV at most, and only a higher one for 25. It found one for 1 of the 2 that had none.", "In 14 random cases with no spin in the narrower cells, VASP's r²SCAN+rVV10 gave the saddles' heights over their two ends within 0.008 eV of this program's on average (1.0% of their mean size), and 0.04 eV at worst."], "outcome": "On the lowest proposed path DFT found no saddle, and its start relaxed straight to the products. The top is no stationary point: DFT relaxed it with its reacting coordinates held where PET-MAD's path was highest, and with springs on any other bond within the adsorbate that was about to part.", "top_above_the_reactants_eV": {"covered": {"rev-vdW-DF2": -0.06, "r²SCAN+rVV10": -0.08, "optB88-vdW": -0.05, "RPBE": -0.06, "range": "0.03 eV, of values near zero (0.03 eV without RPBE)"}}, "top_above_the_free_molecule_eV": {"covered": {"rev-vdW-DF2": -2.48, "r²SCAN+rVV10": -2.46, "optB88-vdW": -2.52, "RPBE": -1.57, "range": "0.95 eV, 42% of their mean size (0.06 eV without RPBE)", "signs": "agree"}}, "top_above_the_products_eV": {"covered": {"rev-vdW-DF2": 3.48, "r²SCAN+rVV10": 3.74, "optB88-vdW": 3.47, "RPBE": 3.31, "range": "0.43 eV, 12% of their mean size (0.27 eV without RPBE)"}}, "reaction_energy_eV": {"covered": {"rev-vdW-DF2": -3.54, "r²SCAN+rVV10": -3.82, "optB88-vdW": -3.53, "RPBE": -3.37, "range": "0.45 eV, 13% of their mean size (0.29 eV without RPBE)", "signs": "agree"}}, "rates": {"about": "By transition-state theory, at kT/h over the highest in free energy of the top and the two sides, with no tunnelling, diffusion or count of equivalent paths. Where two fragments meet, a constant is per site, and is to be multiplied by both coverages. The adsorbate's atoms vibrate harmonically on a rigid slab, with imaginary modes and those under 50 cm⁻¹ raised to that, which understates the entropy of what is loosely bound. They leave out the layer's own vibrations and the entropy of its arrangements.", "°C": [200, 300, 400], "forward": {"rev-vdW-DF2_zero_point_change_to_the_top_eV": 0.0, "rev-vdW-DF2_prefactor_over_the_top_at_300_°C_per_s": "2.2e+12", "log10_rate_constant_per_s": {"rev-vdW-DF2": [12.9, 12.8, 12.7], "r²SCAN+rVV10": [13.0, 13.1, 13.0], "optB88-vdW": [12.9, 12.8, 12.7], "RPBE": [12.9, 12.8, 12.8], "range": [0.1, 0.3, 0.3], "range_without_RPBE": [0.1, 0.3, 0.3]}}, "backward": {"rev-vdW-DF2_zero_point_change_to_the_top_eV": -0.04, "rev-vdW-DF2_prefactor_over_the_top_at_300_°C_per_s": "1.5e+13", "log10_rate_constant_per_s": {"rev-vdW-DF2": [-23.6, -17.1, -12.6], "r²SCAN+rVV10": [-26.5, -19.4, -14.5], "optB88-vdW": [-23.5, -17.0, -12.5], "RPBE": [-21.8, -15.6, -11.3], "range": [4.7, 3.8, 3.2], "range_without_RPBE": [3.0, 2.4, 2.0]}}, "from_the_gas": {"about": "Of an ideal gas that is trapped at every collision, and then either leaves or takes this step, on 15 sites a nm². It assumes a free way to where the path begins, which may be a ready hole in the layer, so the real chance may be orders of magnitude lower.", "collisions_per_site_and_s_at_10_Pa": [14000.0, 13000.0, 12000.0], "log10_chance_per_collision_if_the_way_in_is_free": {"rev-vdW-DF2": [0.0, 0.0, 0.0], "r²SCAN+rVV10": [0.0, 0.0, 0.0], "optB88-vdW": [0.0, 0.0, 0.0], "RPBE": [0.0, 0.0, 0.0], "range": [0.0, 0.0, 0.0], "range_without_RPBE": [0.0, 0.0, 0.0]}}}, "in_rev-vdW-DF2": {"apart": {"O2*": "O to 2 Ru; O to 1 Ru", "O*": "O to 3 Ru"}, "along_the_path": {"top": {"eV_against_the_top_on_the_structures_mesh": 0.0, "parting_O1–O2_Å": 1.49, "bonded": "O to 1 Ru; O to 2 Ru"}, "after": {"eV_against_the_top_on_the_structures_mesh": -2.87, "parting_O1–O2_Å": 2.89, "bonded": "O to 3 Ru (×2)"}}, "at_the_top": {"bonds_to_the_slab_Å": {"O1–Ru(s)": [1.96], "O2–Ru(s)": [2.12, 2.12]}, "own_bonds_Å": {"O1–O2": 1.49}, "bader_charge_e": -0.95, "bader_charges_e": {"O1": -0.46, "O2": -0.49}, "work_function_eV": {"the_layer_alone": 4.29, "with_it": 4.53}, "wavenumbers_cm-1": "158 197 252 317 445 555", "to_the_nearest_spectators_Å": ["O1–H(l) 2.59", "O1–H(l) 2.75"], "structure_Å": "O1 0.00 0.00 1.82; O2 0.17 -1.47 1.63; Ru(s) 0.19 0.68 -0.01; Ru(s) -1.16 -1.72 0.00; Ru(s) 1.50 -1.67 -0.02; H(l) 2.16 1.23 2.53; H(l) -0.29 2.64 2.53"}}, "notes": ["On the clean face's lowest proposed path DFT found no saddle, as it only falls towards the products, so there is no top to compare.", "Where a top lies below the reactants or the products, the barrier is only the rise to the higher of those."], "doubts": ["The barrier to getting through the layer from the gas has no estimate here, and may be what limits this step.", "Some of these results are doubtful; see the notes after them."], "notes_on_the_results": {"doubts": ["In rev-vdW-DF2 1 of 5 starts of O2* didn't stay as they were. The lowest of those became 2 O*, 2.93 eV below the given state, which may be short-lived.", "On PET-MAD 6 of 56 starts of O2* broke up, so it may split where it reaches the slab, as most of those starts put it in a ready hole in the layer. Its state is only the lowest that stayed whole."]}, "run_times": ["a search for a fragment's layers with the learned potential PET-MAD (124 atoms): 1,843 s on 16 vCPUs (AMD EPYC).", "anneals by molecular dynamics, and relaxations with a learned potential, and not DFT (84 atoms): 95 s on one shared H100.", "relaxations with a learned potential, and not DFT (84 atoms): 2 s on one shared H100.", "rev-vdW-DF2 relaxation of a slab in our DFT code, 4 runs (84 atoms): 69 to 133 s each on 16 vCPUs (AMD EPYC).", "rev-vdW-DF2 single point on a slab in our DFT code, with a search for lower electronic states, 4 runs (84 to 86 atoms): 44 to 492 s each on 16 vCPUs (AMD EPYC, Intel Xeon).", "a search for a fragment's poses with the learned potential PET-MAD (66 atoms): 117 s on 16 vCPUs (AMD EPYC).", "a search for a step's saddles with the learned potential PET-MAD, 2 runs (66 to 86 atoms): 475 to 1,192 s each on 16 vCPUs (AMD EPYC).", "a search for a fragment's poses among spectators with the learned potential PET-MAD (86 atoms): 161 s on 16 vCPUs (AMD EPYC).", "rev-vdW-DF2 search for a saddle and its ends in our DFT code, with the learned potential PET-MAD choosing the steps (86 atoms): 3,323 s on 16 vCPUs (Intel Xeon).", "r²SCAN+rVV10 single point on a slab in our DFT code, with a search for lower electronic states, 2 runs (84 to 86 atoms): 132 to 140 s each on 16 vCPUs (AMD EPYC).", "optB88-vdW single point on a slab in our DFT code, with a search for lower electronic states, 2 runs (84 to 86 atoms): 50 to 134 s each on 16 vCPUs (AMD EPYC, Intel Xeon).", "RPBE single point on a slab in our DFT code, with a search for lower electronic states, 2 runs (84 to 86 atoms): 44 to 68 s each on 16 vCPUs (AMD EPYC, Intel Xeon).", "rev-vdW-DF2 force constants of an adsorbate by finite differences in our DFT code (86 atoms): 174 s on 16 vCPUs (AMD EPYC)."]}